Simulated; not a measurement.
{"fragment": "Nb(CH2)(CH3)", "formula": "NbC2H5", "face": "NbSi₂(10-12)", "about": "Part of a network of reactions for the thermal atomic layer deposition of NbSi2 on itself. The slab was cut from the crystal at rev-vdW-DF2's lattice (a = 4.810, c = 6.607 Å), and is 7.6 Å thick, with its lowest 52% of atoms held and Si outermost. In rev-vdW-DF2 it had the lowest surface energy, by only 1 to 3%, of 24 endings of 6 low-index faces that aren't polar, each in its smallest cell, at chemical potentials midway between those of the film's equilibria with its two neighbouring solids. In rev-vdW-DF2's tests of this slab with Cl, CO and an adatom, a finer k-mesh than the energies' moved an energy of adsorption by up to 0.006 eV (0.5%), a wider cell (where the site was the same) by 0.01 eV (1.0%), and more held layers by 0.03 eV (2.5%), where the percentages are of those energies' mean size.", "method": "Plane-wave PAW DFT. rev-vdW-DF2 made the structures and vibrations, from starts that learned potentials proposed, and r²SCAN+rVV10, optB88-vdW and RPBE are single points on those structures. optB88-vdW is close kin to rev-vdW-DF2, so their agreement shows little, and RPBE has no dispersion, so it binds large fragments too weakly. A star marks what is adsorbed. Each fragment is alone in its cell on a clean face, where a film that grows is crowded and rough. Energies are electronic, with no zero-point energy unless they say so. The slab is Nb27Si60, with its lowest 45 atoms held, in a cell of 1.53 nm² by 25 Å, with a dipole correction. Its k-mesh is 2×2 shifted for structures and 3×3 shifted for energies, which are extrapolated from a Gaussian smearing of 0.2 eV. Each energy had a search for lower electronic states. rev-vdW-DF2's also tested for a magnet, and the other methods have spin only where it found one. Free molecules and solids were relaxed in rev-vdW-DF2 too, in cells and meshes of their own, and each method has one cutoff for them and the slab. Atoms count as bonded within 1.22 times the sum of their covalent radii plus 0.1 Å, and hollows of different stacking aren't told apart. Wavenumbers are with the slab held still, so by the reduced mass the stretch of a bond to one of its atoms is too low, by up to about half where that atom is much the lighter.", "search": "The learned potential PET-MAD relaxed 112 starts, which were made by docking it at random sites. It then tried 64 changes to the lowest. Another learned potential relaxed 144 more starts. DFT relaxed 3 of the proposed structures.", "known_errors": ["Against 9 binding energies of H, O and small molecules on Ru, Rh and Ir, derived from measurements, the mean absolute error was 0.33 eV (29% of the mean size) in rev-vdW-DF2, 0.49 (43%) in r²SCAN+rVV10, 0.33 (29%) in optB88-vdW and 0.29 (25%) in RPBE. In rev-vdW-DF2, all of them were too strong. RPBE's error is mostly that of NH₃ and two alkanes, which it binds too weakly or not at all. In rev-vdW-DF2, 7 differences between them of over 0.2 eV (0.61 on average) were 25% off, and 100% had the right sign. So rev-vdW-DF2 missed our pass mark (0.2 eV and 25%, with differences under 50% off and 85% right in sign). Trends between faces are barely tested. No measured case had a halogen, a precursor or a large ligand, or was on Mo or a compound.", "In all 26 whole reactions that were checked against tabulated enthalpies (of metal halides, carbonyls and RuO₄), all four methods put the way from the gaseous precursor to the film too far uphill, by a mean 1.6 to 1.9 eV a molecule (47% to 57% of the mean size). Their spread doesn't show this error, and how it's shared among the steps is unknown.", "A random 75 early fragments were searched again, about three times as hard and from another seed. In rev-vdW-DF2 that found a state over 0.1 eV lower (3% of a mean formation energy) in 6 of them, by at most 0.8 eV. The larger ones among them had had about 50 to 65 starts on PET-MAD, where later ones have 112."], "first_starts_that_became_something_else_on_PET-MAD": {"Nb(CH3)* + CH2*": 6, "Nb(CH2)* + CH3*": 2}, "formation_energy_eV": {"reaction": "Nb(solid) + 2 CH4(g) → Nb(CH2)(CH3)* + 1.5 H2(g)", "rev-vdW-DF2": 0.86, "r²SCAN+rVV10": 0.61, "optB88-vdW": 0.86, "RPBE": 1.35, "range": "0.74 eV, 80% of their mean size (0.25 eV without RPBE)", "signs": "agree"}, "in_rev-vdW-DF2": {"bonded": "Nb to 2 Nb and 4 Si; C to 1 Nb and 1 Si", "bonds_to_the_slab_Å": {"Nb1–Si(s)": [2.52, 2.59, 2.67, 2.77], "Nb1–Nb(s)": [3.14, 3.15], "C2–Si(s)": [1.89], "C2–Nb(s)": [2.42]}, "own_bonds_Å": {"Nb1–C2": 2.36, "Nb1–H3": 2.23, "C2–H3": 1.12, "C2–H4": 1.1, "Nb1–C5": 2.19, "C5–H6": 1.1, "C5–H7": 1.1, "C5–H8": 1.11}, "bader_charge_e": -0.31, "bader_charges_e": {"Nb1": 1.24, "C2": -1.18, "H3": 0.02, "H4": 0.05, "C5": -0.47, "H6": 0.01, "H7": 0.01, "H8": 0.0}, "work_function_eV": {"clean": 4.98, "with_it": 4.73}, "d_band_centre_of_the_bonded_atoms_when_clean_eV": 0.64, "largest_move_of_a_slab_atom_Å": 0.54, "wavenumbers_cm-1": "39 83 128 143 172 184 238 362 368 439 471 480 547 761 837 1093 1271 1354 1360 2775 2897 2975 2988 3003", "poses_and_their_eV_above_it_on_the_structures_mesh": [["Nb to 2 Nb and 4 Si; C to 1 Nb and 1 Si", 0.0], ["Nb to 2 Nb and 5 Si; C to 1 Nb and 1 Si; H to 1 Nb", 0.03]], "structure_Å": "Nb1 0.00 0.00 0.98; C2 -1.31 -1.94 1.21; H3 -0.29 -2.11 1.64; H4 -2.04 -2.06 2.02; C5 0.45 0.04 3.13; H6 1.12 -0.77 3.45; H7 0.90 1.00 3.39; H8 -0.51 -0.07 3.68; Si(s) -0.15 0.00 -1.61; Nb(s) -2.51 -0.95 -0.65; Nb(s) 0.63 2.56 -0.75; Si(s) 1.63 -1.57 -0.61; Si(s) 2.37 0.78 0.01; Si(s) -1.77 1.53 0.05; Si(s) -1.28 -3.26 -0.15"}, "run_times": ["a search for a fragment's poses with the learned potential PET-MAD (95 atoms): 620 s on 16 vCPUs (Intel Xeon).", "relaxations with a learned potential, and not DFT (95 atoms): 24 s on one shared H100.", "rev-vdW-DF2 relaxation of a slab, 4 runs (87 to 95 atoms): 33 to 1,238 s each on 16 vCPUs (AMD EPYC, Intel Xeon).", "rev-vdW-DF2 single point on a slab, with a search for lower electronic states, 4 runs (87 to 95 atoms): 16 to 659 s each on 16 vCPUs (AMD EPYC, Intel Xeon).", "r²SCAN+rVV10 single point on a slab, with a search for lower electronic states, 2 runs (87 to 95 atoms): 89 to 156 s each on 16 vCPUs (AMD EPYC).", "optB88-vdW single point on a slab, with a search for lower electronic states, 2 runs (87 to 95 atoms): 48 to 53 s each on 16 vCPUs (AMD EPYC).", "RPBE single point on a slab, with a search for lower electronic states, 2 runs (87 to 95 atoms): 24 to 42 s each on 16 vCPUs (AMD EPYC).", "rev-vdW-DF2 force constants of an adsorbate by finite differences in the DFT code, 2 runs (95 atoms): 355 to 978 s each on 16 vCPUs (AMD EPYC, Intel Xeon)."]}